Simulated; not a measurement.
{"formula": "LiCuV4O12", "space_group": "C2", "property": "electric field gradients and quadrupole couplings", "method": {"name": "r²SCAN", "program": "dft", "known_error": "In our tests on 74 crystals, none a known magnet or with a U, 83 quadrupole couplings lay typically 10% from the measured ones, but small ones can be far off, and in four salts with nearly degenerate d orbitals Fe's Mössbauer splittings were mostly 1.6 to 3 times too large."}, "notes": ["The gradients are for atoms at rest. Vzz is the tensor's principal value of largest size. A coupling is the size of eQVzz/h, for the isotope's tabulated quadrupole moment Q (Stone, IAEA, INDC(NDS)-0833, 2021). A site's number counts its element's sites in the structure's order.", "The gradients are those of the magnetic state, whose order, uneven filling of the orbitals or slight distortion can give a site a gradient or an asymmetry that the structure's symmetry forbids. Where it makes a site's atoms differ, the largest is given. An NQR line leaves out the hyperfine field of that order, which would split it.", "The remaining notes are on the crystal's structure and ground state.", "r²SCAN can choose the wrong magnetic order, or give one to a crystal that really has none."], "caution": "Some of these results are doubtful; see the notes after them.", "values": {"sites": {"Li": {"Vzz_1e21_V_per_m2": 0.128, "asymmetry": 0.48, "isotope": "7Li", "quadrupole_coupling_size_MHz": 0.124, "highest_NQR_line_MHz": 0.064}, "Cu": {"Vzz_1e21_V_per_m2": 0.41, "asymmetry": 0.51, "Vzz_axis": "along a", "isotope": "63Cu", "quadrupole_coupling_size_MHz": 2.19, "highest_NQR_line_MHz": 1.14}, "V1": {"Vzz_1e21_V_per_m2": 2.8, "asymmetry": 0.98, "isotope": "51V", "quadrupole_coupling_size_MHz": 3.52, "highest_NQR_line_MHz": 0.676}, "V2": {"Vzz_1e21_V_per_m2": 3.93, "asymmetry": 0.9, "isotope": "51V", "quadrupole_coupling_size_MHz": 4.94, "highest_NQR_line_MHz": 0.967}, "O1": {"Vzz_1e21_V_per_m2": 7.09, "asymmetry": 0.79, "isotope": "17O", "quadrupole_coupling_size_MHz": 4.39, "highest_NQR_line_MHz": 1.2}, "O2": {"Vzz_1e21_V_per_m2": 5.81, "asymmetry": 0.4, "isotope": "17O", "quadrupole_coupling_size_MHz": 3.6, "highest_NQR_line_MHz": 1.05}, "O3": {"Vzz_1e21_V_per_m2": 3.77, "asymmetry": 0.39, "isotope": "17O", "quadrupole_coupling_size_MHz": 2.33, "highest_NQR_line_MHz": 0.681}, "O4": {"Vzz_1e21_V_per_m2": 6.24, "asymmetry": 0.28, "isotope": "17O", "quadrupole_coupling_size_MHz": 3.86, "highest_NQR_line_MHz": 1.14}, "O5": {"Vzz_1e21_V_per_m2": 3.9, "asymmetry": 0.27, "isotope": "17O", "quadrupole_coupling_size_MHz": 2.41, "highest_NQR_line_MHz": 0.714}, "O6": {"Vzz_1e21_V_per_m2": -1.86, "asymmetry": 0.45, "isotope": "17O", "quadrupole_coupling_size_MHz": 1.15, "highest_NQR_line_MHz": 0.333}}}, "structure": {"cell": {"a": 9.827, "b": 8.709, "c": 5.803, "beta": 110.37}, "sites": [["Li", "2a", 0, -0.0001, 0], ["Cu", "2b", 0, 0.1694, 0.5], ["V", "4c", 0.2016, 0.4981, 0.4893], ["V", "4c", 0.2107, 0.6807, 1.0049], ["O", "4c", 0.1072, 0.167, 0.8565], ["O", "4c", 0.1171, 0.0017, 0.428], ["O", "4c", 0.133, 0.5818, 0.1972], ["O", "4c", 0.1418, 0.3174, 0.4686], ["O", "4c", 0.1481, 0.605, 0.6998], ["O", "4c", 0.16, 0.8578, 0.9965]], "relaxed_in": "r²SCAN", "starting_structure": "a calculated one from the Materials Project"}, "ground_state": {"method": "r²SCAN", "program": "dft", "energy_above_hull_meV_per_atom": 47, "magnetic_order": "ferromagnetic", "kind_of_order_is_decided_in_this_method": false}, "notes_on_the_results": {"notes": ["By Löwdin's projections, Cu's d orbitals hold 8.93 electrons, and dxy + dx²−y² − (dxz + dyz)/2 − dz² is 0.00, with z along the axis of Vzz. These counts move charge from anions to cations, so they compare only between sites with like neighbours, and to about 0.03 electron. A positive imbalance makes Vzz more positive, but uneven p orbitals, which aren't counted, often outweigh it.", "Where the asymmetry is near 1, Vzz's sign and axis say little.", "The remaining notes are on the crystal's structure and ground state.", "Learned potentials relaxed some other structures of this formula and put them higher, and DFT didn't calculate them, so one may still be lower.", "The magnetic order is undecided, since the lowest states are too close to rank with confidence.", "The gap depends on the order: in r²SCAN and on the same k-points, another state, with opposed spins and no net moment, has a gap that is 0.10 eV wider.", "Without a U, the gap in r²SCAN of a compound with moments on an open d shell can be several times too narrow."]}, "run_times": {"this_property": ["r²SCAN single point with electric field gradients (18 atoms, 216 k-points, spin-polarised): 90 s on 16 vCPUs (Intel Xeon).", "r²SCAN single point (18 atoms, 216 k-points, spin-polarised): 31 s on 16 vCPUs (AMD EPYC).", "Together these used 32 vCPU-minutes."]}}